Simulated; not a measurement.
{"formula": "CsTlZrF6", "space_group": "P312", "property": "Bader charges", "method": {"name": "r²SCAN, with Bader's analysis of the density", "program": "our DFT code", "known_error": "In our tests on over 100 crystals, our DFT code's and VASP's mean charges of an element differed by 0.01 e in the median, and by about 0.3 e at most, in perchlorates, where our DFT code's match a calculation with all the electrons."}, "notes": ["A Bader charge is not an oxidation state: in a salt it's usually smaller, and in an alloy it also counts how the atoms share the space.", "Our own script averages the atoms' charges, and gives any maximum of the density on a bond between two like atoms of a non-metal or metalloid to those atoms.", "The values leave out spin–orbit coupling.", "The remaining notes are on the crystal's structure and ground state.", "The gap of a halide in r²SCAN is typically 25 to 35% too narrow, by our tests.", "With spin–orbit coupling a gap in r²SCAN is usually too narrow, so it needn't be nearer the real one than the gap without."], "values": {"mean_charges_e": {"Cs": 0.95, "Tl": 0.9, "Zr": 2.86, "F": -0.79}, "mean_basin_volumes_Å3": {"Cs": 38.7, "Tl": 32.1, "Zr": 9.9, "F": 18.4}}, "structure": {"cell": {"a": 6.649, "c": 5.585}, "sites": [["Cs", "1a", 0, 0, 0], ["Tl", "1d", "1/3", "2/3", 0.5], ["Zr", "1f", "2/3", "1/3", 0.5], ["F", "6l", 0.4162, 0.0797, 0.7022]], "relaxed_in": "r²SCAN", "starting_structure": "a calculated one from the Alexandria database"}, "ground_state": {"method": "r²SCAN", "program": "our DFT code", "energy_above_hull_meV_per_atom": 51, "magnetic_order": "none"}, "notes_on_the_results": {"notes": ["The basins leave out 11% of the cell, where the density is under 0.001 electrons per bohr³."]}, "run_times": {"this_property": ["Our DFT code, r²SCAN single point with Bader charges (9 atoms, 252 k-points): 28 s on 4 vCPUs (Intel Xeon)."]}}